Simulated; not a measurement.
{"formula": "Be2PN3", "space_group": "Cmc2_1", "property": "Seebeck coefficient against doping and temperature", "of": {"carriers": "holes"}, "method": {"name": "Boltzmann equation at a constant relaxation time, on HSE06's bands with spin–orbit coupling, as our own script fitted them to its levels and r²SCAN's", "program": "The DFT code and BoltzTraP2 26.3.1"}, "notes": ["BoltzTraP2 interpolated the bands from 240 k-points that symmetry leaves distinct, and misses further points near the edges by about 1 meV.", "Each mass is that of one parabolic band with as many holes and the same conductivity or Seebeck coefficient.", "The values without an axis are for grains of all orientations side by side.", "While one sign of carrier conducts, the coefficient depends on how the relaxation time changes with energy, and not on its length. The second set of values has scattering in proportion to the density of states, which in doped crystals missed measurements by more, nearly always falling short, and sometimes had the wrong sign.", "Doping only moves the Fermi level in the static crystal's bands, which is crude at 10²¹ per cm³. Phonon drag and polarons are left out, and whether the crystal can be so doped or so heated isn't calculated.", "The remaining notes are on the crystal's structure and ground state.", "The gap in r²SCAN is typically 20 to 30% too narrow, by our tests."], "caution": "Some of these results are doubtful; see the notes after them.", "structure": {"cell": {"a": 8.428, "b": 4.873, "c": 4.564}, "sites": [["Be", "8b", 0.1714, 0.1613, 0], ["P", "4a", 0, 0.3236, 0.484], ["N", "4a", 0, 0.3509, 0.8554], ["N", "8b", 0.16, 0.1733, 0.3794]], "relaxed_in": "r²SCAN", "starting_structure": "a calculated one, made by putting other elements into a structure from the Materials Project or the Crystallography Open Database and relaxing it with the learned potential PET-OMat"}, "values": {"net_doping_per_cm3": [1e+18, 1e+19, 1e+20, 1e+21], "seebeck_coefficient_microvolt_per_K": {"300 K": [547, 350, 168, 68], "600 K": [664, 467, 277, 138], "900 K": [754, 556, 362, 195]}, "seebeck_coefficient_with_scattering_by_density_of_states_microvolt_per_K": {"300 K": [490, 294, 118, -7], "600 K": [580, 382, 190, 29], "900 K": [645, 447, 252, 76]}, "seebeck_coefficient_by_axis_microvolt_per_K": {"a": {"300 K": [546, 349, 166, 62], "600 K": [656, 459, 268, 128], "900 K": [739, 541, 347, 179]}, "b": {"300 K": [545, 348, 165, 60], "600 K": [655, 457, 266, 126], "900 K": [740, 542, 348, 183]}, "c": {"300 K": [552, 355, 175, 83], "600 K": [687, 489, 300, 162], "900 K": [782, 585, 390, 220]}}, "conductivity_over_relaxation_time_1e18_per_ohm_m_s": {"300 K": [0.029, 0.29, 2.8, 22], "600 K": [0.025, 0.25, 2.4, 20], "900 K": [0.019, 0.19, 1.9, 16]}, "conductivity_over_relaxation_time_by_axis_1e18_per_ohm_m_s": {"a": {"300 K": [0.03, 0.3, 2.9, 21], "600 K": [0.025, 0.25, 2.4, 18], "900 K": [0.018, 0.18, 1.8, 15]}, "b": {"300 K": [0.034, 0.34, 3.3, 24], "600 K": [0.028, 0.28, 2.7, 21], "900 K": [0.021, 0.21, 2.0, 17]}, "c": {"300 K": [0.022, 0.22, 2.2, 22], "600 K": [0.021, 0.21, 2.1, 20], "900 K": [0.019, 0.19, 1.9, 18]}}, "fermi_level_below_the_valence_band_top_eV": {"300 K": [-0.1, -0.04, 0.04, 0.19], "600 K": [-0.26, -0.14, -0.02, 0.15], "900 K": [-0.47, -0.29, -0.1, 0.1]}, "conductivity_mass_in_electron_masses": {"300 K": [0.98, 0.98, 1.0, 1.3], "600 K": [1.1, 1.1, 1.2, 1.4], "900 K": [1.4, 1.5, 1.5, 1.7]}, "seebeck_mass_in_electron_masses": {"300 K": [1.5, 1.5, 1.6, 2.3], "600 K": [1.9, 1.9, 2.0, 2.7], "900 K": [2.5, 2.5, 2.6, 3.1]}, "highest_power_factor_over_relaxation_time_1e10_W_per_m_K2_s": {"300 K": 10, "600 K": 37, "900 K": 62}, "doping_at_that_power_factor_per_cm3": {"300 K": 1e+21, "600 K": 1e+21, "900 K": 1e+21}, "seebeck_coefficient_at_that_power_factor_microvolt_per_K": {"300 K": 68, "600 K": 138, "900 K": 195}, "with_a_coefficient_of_at_least_100_microvolt_per_K": {"highest_power_factor_over_relaxation_time_1e10_W_per_m_K2_s": {"300 K": 8.4}, "doping_at_that_power_factor_per_cm3": {"300 K": 3e+20}, "seebeck_coefficient_at_that_power_factor_microvolt_per_K": {"300 K": 100}}, "gap_of_these_bands_eV": 6.33}, "ground_state": {"method": "r²SCAN", "program": "dft", "energy_above_hull_meV_per_atom": 0, "magnetic_order": "none"}, "notes_on_the_results": {"notes": ["The bands are r²SCAN's, corrected by a fit to HSE06's own levels at 67 k-points. Near the edges the fit misses a point that is left out of it by about 1 meV, on average.", "The bands have a gap of 6.33 eV, against a gap of 5.54 eV in r²SCAN with spin–orbit coupling.", "Within 0.3 eV of their top, the valence bands have maxima at a point near k = (0, 0.67, 0) (2 valleys), at Γ (one valley, 0.15 eV lower), at Γ (one valley, 0.21 eV lower), at a point near k = (1, 0, 0.25) (2 valleys, 0.25 eV lower) and further off at other points. Here k is in the reciprocal axes of the conventional cell. Valleys with a barrier of under 15 meV between them count as one.", "The highest power factor is sought among the dopings of 10¹⁷ to 10²¹ per cm³ that give the coefficient the carriers' own sign, and leave the Fermi level within 0.5 eV of the gap. At 300, 600 and 900 K it is still rising at one of those limits. At 300 K its coefficient is under 100 μV/K in size, so the carriers' own conduction of heat would leave a poor thermoelectric."], "on_the_method": {"known_error": "In our only tests with gaps over 1 eV in r²SCAN, on three oxides and TiCoSb, whose gaps reach 2.2 eV, it fell short of all 14 measured coefficients, typically by a third."}}, "run_times": {"this_property": ["r²SCAN+SOC single point with band energies, 4 runs (12 atoms, 90 k-points): from 9 s (bands at 27 k-points) to 19 s (bands at 161 k-points) on 16 vCPUs (AMD EPYC), summing to 54 s.", "r²SCAN+SOC single point with band energies (12 atoms, 90 k-points, bands at 4 k-points): 13 s on 4 vCPUs (AMD EPYC).", "Gaussian-process model of a hybrid's correction to the bands, 3 runs: 2 to 3 s each on 4 vCPUs (Intel Xeon), summing to 7 s.", "HSE06+SOC single point with band energies, 2 runs (12 atoms, 64 k-points, light settings): 57 s (bands at 28 k-points) and 72 s (bands at 20 k-points) on 16 vCPUs (AMD EPYC).", "BoltzTraP2, band interpolation and Boltzmann transport (12 atoms, 14 bands, 240 irreducible k-points): 11 s on 4 vCPUs (AMD EPYC).", "BoltzTraP2, band interpolation and search for valleys (12 atoms, 14 bands, 240 irreducible k-points): 5 s on 4 vCPUs (AMD EPYC).", "Together these used 51 vCPU-minutes."]}}